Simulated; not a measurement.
{"formula": "BaNdZn3GaO7", "space_group": "P6_3mc", "property": "spontaneous polarisation and its reversal", "method": {"name": "r²SCAN, by the Berry phase along a path from a relaxed non-polar structure, at 0 K", "program": "Our DFT code, with our own scripts for that structure, the path, the branch and the barrier", "known_error": "The error of these figures isn't known, since our tests against measurement counted no such run."}, "notes": ["Of three far references that were found, DFT was given only the two that a learned potential, PET-OMat, chose after relaxing each itself. No value here is the potential's.", "References were sought only in the crystal's primitive cell. An antipolar order that needs a larger cell wasn't tried, and could lie far lower, even below the crystal.", "The search can miss a real ferroelectric, as in our tests it did NaNO₂, which reverses by turning its groups.", "The remaining notes are on the crystal's structure and ground state.", "Nd is calculated as trivalent, with its 4f electrons held in the core, so their moment and levels are left out. Its PAW file is pslibrary's, regenerated with an added f projector that was set by agreement with VASP.", "The gap in r²SCAN is usually too narrow, but the 4f levels that are left out, above all Pr's and Tb's, can really lie inside a wide gap, and make the real one narrower still."], "caution": "Some of these results are doubtful; see the notes after them.", "structure": {"cell": {"a": 6.419, "c": 10.514}, "sites": [["Ba", "2b", "1/3", "2/3", 0], ["Nd", "2b", "1/3", "2/3", 0.3438], ["Zn", "6c", 0.1692, 0.8308, 0.6562], ["Ga", "2a", 0, 0, 0.4068], ["O", "2a", 0, 0, 0.2282], ["O", "6c", 0.1549, 0.8451, 0.4673], ["O", "6c", 0.4945, 0.5055, 0.199]], "relaxed_in": "r²SCAN", "starting_structure": "a calculated one from the Open Quantum Materials Database"}, "values": {"spontaneous_polarisation_μC_per_cm2": null, "switching_barrier_upper_bound_meV_per_atom": null, "polar_well_depth_upper_bound_meV_per_atom": null, "ideal_switching_field_upper_bound_MV_per_cm": null}, "ground_state": {"method": "r²SCAN", "program": "our DFT code", "energy_above_hull_meV_per_atom": 5, "magnetic_order_without_4f_moments": "none"}, "notes_on_the_results": {"notes": ["This run failed a check, so its figures are only in these notes, as calculated, and aren't given as values. The route that was found is so long and so high that it says little of the crystal's own polarisation.", "The polarisation came out as 67.3 μC/cm², along −c. The polarisation is the change from the reference, a non-polar structure halfway to the reversed crystal, on the one branch that the Berry phase follows over 10 points of a path from there to the crystal, which are interpolated and not relaxed. It is the charge that this route carries, and one that moves other atoms, or turns whole molecules, can give another size or the opposite sign.", "Relaxed with its symmetry held, the reference has space group P6_322, and came out 381 meV per atom above the crystal.", "With its own axes and origin, it has a = 7.071 Å and c = 8.424 Å, with Ba at 2c (1/3, 2/3, 0.25), Nd at 2d (1/3, 2/3, 0.75), Zn at 6g (0.2679, 0, 0), Ga at 2b (0, 0, 0.25), O at 2a (0, 0, 0), O at 6g (0.5217, 0, 0) and O at 6h (0.8533, 0.7066, 0.25).", "From the reference to the crystal, the crystal's sites move along the polarisation by Ba −0.41, Nd +1.23, Zn +0.58, Ga +0.57, O1 −0.18, O2 −0.07 and O3 +0.13 Å, measured from the mean of the O atoms.", "Barrier to reversal: 381 meV per atom, since the reference is the top of the path. Another route could be easier.", "Ideal switching field: 129 MV/cm, from the path's steepest slope of the energy against the polarisation, with the whole crystal turning over at once. Real crystals switch at far lower fields, by moving the walls between domains, if they don't break down first.", "The path has a gap at every point that was calculated, and the reference's is 2.40 eV.", "The search found only far references, which take a large shear, or a shift of over 1.2 Å for some atom or 0.56 Å as a root mean square. A real crystal may well not switch by so long a route.", "A path with a barrier of over 300 meV per atom doesn't show that a field could reverse the crystal."]}, "run_times": {"this_property": ["The learned potential PET-OMat, screening of polarisation-switching paths (26 atoms, 3 paths): 39 s on 4 vCPUs (AMD EPYC).", "Our DFT code, r²SCAN relaxation, 4 runs (26 atoms): from 10 s (48 k-points, 2 steps) to 47 s (24 k-points, 20 steps) on 16 vCPUs (Intel Xeon), summing to 85 s.", "Our DFT code, r²SCAN single point (26 atoms, 135 k-points): 44 s on 4 vCPUs (Intel Xeon).", "Our DFT code, r²SCAN single point (26 atoms, 108 k-points): 17 s on 16 vCPUs (Intel Xeon).", "Our DFT code, r²SCAN single point with band energies, 3 runs (26 atoms, 48 k-points): from 8 s (bands at 27 k-points) to 17 s (bands at 34 k-points) on 16 vCPUs, summing to 41 s.", "Our DFT code, r²SCAN single point with Berry-phase polarisation, 10 runs (26 atoms, 100 k-points): 15 to 22 s each on 4 vCPUs (AMD EPYC), summing to 3.2 min.", "Together these used 56 vCPU-minutes."]}}